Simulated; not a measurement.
{"fragment": "AlH(CH3)", "formula": "AlCH4", "covered_by": "Cl*, 14 in the cell, or 10.0 a nm²", "face": "Al₃Ti(110)", "about": "Part of a network of reactions for the thermal atomic layer deposition of Al3Ti on itself. The slab was cut from the crystal at rev-vdW-DF2's lattice (a = 3.833, c = 8.610 Å), and is 8.1 Å thick, with its lowest 57% of atoms held and Al outermost. In rev-vdW-DF2 it had the lowest surface energy of 23 endings of 9 low-index faces that aren't polar, each in its smallest cell, at chemical potentials midway between those of the film's equilibria with its two neighbouring solids. In rev-vdW-DF2's tests of this slab with Cl, CO and an adatom, a finer k-mesh than the energies' moved an energy of adsorption by up to 0.03 eV (1.9%), a wider cell (where the site was the same) by 0.007 eV (0.5%), and more held layers by 0.07 eV (4.5%), where the percentages are of those energies' mean size.", "method": "Plane-wave PAW DFT in our DFT code. rev-vdW-DF2 made the structures and vibrations, from starts that learned potentials proposed, and r²SCAN+rVV10, optB88-vdW and RPBE are single points on those structures. optB88-vdW is close kin to rev-vdW-DF2, so their agreement shows little. RPBE has no dispersion, so it binds large fragments too weakly, to the slab and to each other. A star marks what is adsorbed. Energies are electronic, with no zero-point energy unless they say so. PET-MAD ran with D3 dispersion. The slab is Al66Ti18, with its lowest 48 atoms held, in a cell of 1.40 nm² by 27.5 Å, with a dipole correction. Its k-mesh is 2×2 shifted for structures and 3×3 shifted for energies, which are extrapolated from a Gaussian smearing of 0.2 eV. Each energy had a search for lower electronic states. rev-vdW-DF2's also tested for a magnet, and the other methods have spin only where it found one. In a bond or a structure the slab's atoms are marked (s) and the layer's (l), and z is from the slab's highest atom under the layer alone. Atoms count as bonded within 1.22 times the sum of their covalent radii plus 0.1 Å, and hollows of different stacking aren't told apart. Wavenumbers are with the slab held still, so by the reduced mass the stretch of a bond to one of its atoms is too low, by up to about half where that atom is much the lighter. The layer is held still too, so the stretch of a heavy atom's bond to one of its light atoms can be several times too low. The layer's copies are spectators, and whatever the equation names is added to them. Every structure has that same count, which stay whole on the slab but are arranged anew, and its energy is taken against the layer alone, as its own search arranged it, which needn't be the lowest way. What is added can squeeze the spectators into the rest of a small cell, which can cost more than on a wide face at this coverage. Only a metal atom that is added, bare or in a complex, may bond to spectators, and not if one of its ligands is their like. Any other bond to one counts as another species, and so as another step. Whether such a layer would form, or last at a process's temperature, isn't tested here.", "the_layer_alone_in_rev-vdW-DF2": {"copies_by_their_bonds": {"Cl to 2 Al": 10, "Cl to 2 Al and 1 Ti": 4}, "it_rebuilds_the_face": "It moves atoms of the slab by up to about 1.5 Å."}, "known_errors": ["Against 9 binding energies of H, O and small molecules on Ru, Rh and Ir, derived from measurements, the mean absolute error was 0.33 eV (29% of the mean size) in rev-vdW-DF2, 0.49 (43%) in r²SCAN+rVV10, 0.33 (29%) in optB88-vdW and 0.29 (25%) in RPBE. In rev-vdW-DF2, all of them were too strong. RPBE's error is mostly that of NH₃ and two alkanes, which it binds too weakly or not at all. In rev-vdW-DF2, 7 differences between them of over 0.2 eV (0.61 on average) were 25% off, and 100% had the right sign. So rev-vdW-DF2 missed our pass mark (0.2 eV and 25%, with differences under 50% off and 85% right in sign). Trends between faces are barely tested. No measured case had a halogen, a precursor or a large ligand, or was on Mo or a compound.", "In all 26 whole reactions that were checked against tabulated enthalpies (of metal halides, carbonyls and RuO₄), all four methods put the way from the gaseous precursor to the film too far uphill, by a mean 1.6 to 1.9 eV a molecule (47% to 57% of the mean size). Their spread doesn't show this error, and how it's shared among the steps is unknown.", "That check is of clean faces. Among spectators only two values were checked, water's binding among O on Ru and CO's barrier to burning among O on Rh (with 0.44 of a layer, against the measured 0.5), and the mean absolute error was 0.18 eV (20% of the mean size) in rev-vdW-DF2, 0.33 (37%) in r²SCAN+rVV10, 0.18 (21%) in optB88-vdW and 0.27 (30%) in RPBE. These are too few for a pass.", "A lower arrangement may exist. A fragment that is no step's reactant has seldom had such a start.", "Of 161 random states and tops on covered faces, a search twice as long from another seed found one lower by over 0.1 eV for 29 (18%), by 1.12 eV at most, and only a higher one for 25. It found one for 1 of the 2 that had none.", "In 14 random cases with no spin in the narrower cells, VASP's r²SCAN+rVV10 gave the saddles' heights over their two ends within 0.008 eV of this program's on average (1.0% of their mean size), and 0.04 eV at worst."], "search": "The learned potential PET-MAD relaxed 124 starts, and then 96 changes to the lowest. Some were set aside, as a spectator rose out of contact with the slab (33 starts); one of the slab's atoms left its site (27 starts); it broke up (3 starts). Another learned potential relaxed the lowest again. DFT relaxed 5 of the proposed structures.", "reaction": "Al(solid) + CH4(g) → AlH(CH3)*", "its_energy_eV": {"covered": {"r²SCAN+rVV10": 0.3, "optB88-vdW": -0.06, "RPBE": 0.54, "signs": "differ"}, "clean": {"rev-vdW-DF2": -0.17, "r²SCAN+rVV10": -0.22, "optB88-vdW": -0.26, "RPBE": 0.16}}, "rise_from_the_clean_face_eV": {"r²SCAN+rVV10": 0.52, "optB88-vdW": 0.2, "RPBE": 0.38, "signs": "agree"}, "in_rev-vdW-DF2": {"bonded": "it lies clear of the slab; Al to a spectator's Cl (×2)", "bonded_on_the_clean_face": "Al to 3 Al and 1 Ti; H to 1 Al", "bonds_to_the_slab_Å": "none, and the nearest contact is 3.90 Å", "own_bonds_Å": {"Al1–C2": 1.95, "C2–H3": 1.1, "C2–H4": 1.1, "C2–H5": 1.1, "Al1–H6": 1.58}, "bader_charge_e": 0.85, "bader_charges_e": {"Al1": 2.27, "C2": -0.72, "H3": 0.0, "H4": 0.0, "H5": 0.01, "H6": -0.71}, "work_function_eV": {"the_layer_alone": 5.03, "with_it": 5.15}, "wavenumbers_cm-1": "23 89 103 148 235 264 524 536 642 668 716 1190 1398 1400 1895 2931 3004 3007", "to_the_nearest_spectators_Å": ["Al1–Cl(l) 2.28", "Al1–Cl(l) 2.32", "H4–Cl(l) 3.14"], "structure_Å": "Al1 0.00 0.00 3.02; C2 1.12 1.26 4.00; H3 1.80 0.73 4.69; H4 1.74 1.87 3.33; H5 0.51 1.95 4.61; H6 -0.96 -1.12 3.60; Cl(l) -1.11 1.18 1.43; Cl(l) 1.35 -1.12 1.50; Cl(l) 1.99 2.88 0.37"}, "notes": ["AlH(CH3)* is bound differently on the clean face (Al to 3 Al and 1 Ti; H to 1 Al), so the two faces' values are of unlike states."], "doubts": ["Some of these results are doubtful; see the notes after them."], "notes_on_the_results": {"doubts": ["AlH(CH3)*, with the layer, moves an atom of the slab by about 1.68 Å, so it doesn't simply lie on the face as that was cut.", "In rev-vdW-DF2 3 of 5 starts of AlH(CH3)* didn't stay as they were. The lowest of those moved an atom of the surface by 2.2 Å, 0.14 eV below the given state, which may be short-lived."]}, "run_times": ["a search for a fragment's layers with the learned potential PET-MAD (108 atoms): 3,457 s on 16 vCPUs (AMD EPYC).", "anneals by molecular dynamics, and relaxations with a learned potential, and not DFT (98 atoms): 117 s on one shared H100.", "relaxations with a learned potential, and not DFT, 2 runs (98 to 104 atoms): 2 s each on one shared H100.", "rev-vdW-DF2 relaxation of a slab in our DFT code, 8 runs (98 to 104 atoms): 83 to 224 s each on 16 vCPUs (AMD EPYC).", "rev-vdW-DF2 single point on a slab in our DFT code, with a search for lower electronic states, 6 runs (98 to 104 atoms): 23 to 790 s each on 16 vCPUs (AMD EPYC, Intel Xeon).", "a search for a fragment's poses with the learned potential PET-MAD (90 atoms): 169 s on 16 vCPUs (AMD EPYC).", "a search for a fragment's poses among spectators with the learned potential PET-MAD (104 atoms): 945 s on 16 vCPUs (AMD EPYC).", "r²SCAN+rVV10 single point on a slab in our DFT code, with a search for lower electronic states, 3 runs (98 to 104 atoms): 101 to 137 s each on 16 vCPUs (AMD EPYC).", "optB88-vdW single point on a slab in our DFT code, with a search for lower electronic states, 3 runs (98 to 104 atoms): 52 to 109 s each on 16 vCPUs (AMD EPYC, Intel Xeon).", "RPBE single point on a slab in our DFT code, with a search for lower electronic states, 3 runs (98 to 104 atoms): 34 to 48 s each on 16 vCPUs (AMD EPYC, Intel Xeon).", "rev-vdW-DF2 force constants of an adsorbate by finite differences in our DFT code (104 atoms): 1,573 s on 16 vCPUs (Intel Xeon)."]}